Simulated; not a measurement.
{"formula": "Sr2Hf3O8", "space_group": "C2/m", "property": "point defect", "of": {"defect": "Cl on O's site", "site": ["O", "4i", 0.3969, 0, 0.5445]}, "method": {"name": "r²SCAN supercell at one k-point, searched from several starting structures in PBEsol, corrected for its size, and set against HSE06's band edges", "program": "VASP 6.6.1, with our DFT code for the band edges and the permittivity, and pydefect 0.10.1 for the correction"}, "notes": ["The remaining notes are on the crystal's structure and ground state.", "The gap in r²SCAN is typically 20 to 30% too narrow, by our tests."], "caution": "Some of these results are doubtful; see the notes after them.", "values": {"host_band_gap_eV": 5.95, "stable_charges": [1, 0], "further_charges_may_be_stable": true, "transition_levels": [{"charges": "+1/0", "above_valence_band_eV": 5.14, "below_conduction_band_eV": 0.81, "kind": "electron localised at the defect"}], "formation_energy_with_fermi_level_at_valence_band_top_eV": {"+1": -3.38, "0": 1.76, "-1": 8.03}, "formation_energy_with_fermi_level_in_mid_gap_eV": -0.4, "growth_for_these_energies": {"favours_the_defect": "most", "chemical_potentials_from_elements_at_0_K_eV": {"Cl": -3.69, "O": -5.67}, "in_equilibrium_with": ["the phases into which the crystal would decompose, in its place", "solid HfO₂ from the Materials Project", "solid SrHfO₃ from the Materials Project", "solid SrCl₂ from the Materials Project", "solid Hf₆O (structure by analogy)"]}, "unpaired_electrons": {"+1": 0, "0": 1}, "capture_of_a_carrier": {"charge_before": 0, "captures": "hole", "zero_phonon_line_eV": 5.14, "relaxation_energy_eV": 1.12, "mean_phonon_energy_meV": 59, "huang_rhys_factor": 19.0, "classical_barrier_to_nonradiative_capture_eV": 3.59, "emission_peak_if_radiative_eV": 4.02, "emission_width_at_300_K_eV": 0.67}}, "structure": {"cell": {"a": 11.859, "b": 6.515, "c": 5.451, "beta": 110.71}, "sites": [["Sr", "4i", 0.2798, 0, 0.8409], ["Hf", "2a", 0, 0, 0], ["Hf", "4h", 0, 0.2629, 0.5], ["O", "4i", 0.0961, 0, 0.4071], ["O", "4i", 0.3969, 0, 0.5445], ["O", "8j", 0.1027, 0.2169, 0.8912]], "relaxed_in": "r²SCAN", "starting_structure": "a calculated one from the Alexandria database"}, "ground_state": {"method": "r²SCAN", "program": "our DFT code", "energy_above_hull_meV_per_atom": 69, "magnetic_order": "none"}, "notes_on_the_results": {"notes": ["Charges from +1 to −1 were calculated, in a supercell of 65 atoms whose images lie 9.9 Å apart. There, at one mean-value k-point, away from Γ, VASP relaxed 13 defect structures with PBEsol, and then, with r²SCAN, the best at each charge that the defect held. A relaxation stops, often at its first step in the second functional, once it is predicted to gain under 4 meV more in the first or 8 meV in the second, and that gain is counted. One that runs out of steps may have up to 50 meV left. The size correction (after Kumagai and Oba) uses a static permittivity of 9.4 to 17.6 by axis. Of three sites it is on the one that is lowest at a charge of +1, by 0.39 and 0.54 eV in PBEsol. Its other charges were started only there, and on another site its levels may differ.", "Aligned by the mean electrostatic potential, HSE06's valence-band top lies 0.73 eV below r²SCAN's, and its conduction-band bottom 0.37 eV above r²SCAN's, whose gap is 4.86 eV with the supercell's settings. These values leave out spin–orbit coupling, which hardly changes the ground state's gap. Unless it is said below, a deep level stays put while those edges move, so its depth changes by that edge's shift.", "At the level (+1/0) the electron is localised on a single Hf (one with 1 Cl and 5 O neighbours). Its energy is taken from the orbital that it fills, in the distorted cell with that orbital empty, since r²SCAN would spread it out, and moves with the conduction-band bottom from r²SCAN to HSE06. It isn't known whether the defect can turn negative, since no starting structure put a second electron into the first one's distortion.", "At a charge of +1, it has 2 Hf at 2.60 Å, 2 Sr at 2.80 to 3.31 Å and 4 O at 2.88 to 3.03 Å, where O had 2 Hf at 2.04 Å, 1 Sr at 2.47 Å and 3 O at 2.66 to 3.01 Å, and lies 0.6 Å off the site. At a charge of 0 the defect has the localised electron. 64% of its orbital is on one Hf, with 10% on another Hf and 6% on one O nearby. The first Hf's 5 bonds to O, of 2.02 to 2.17 Å, lengthen by between 0.00 and 0.17 Å, and its bond to Cl, of 2.59 Å, shortens by 0.02 Å.", "These energies put the crystal 69 meV per atom above its competing phases of other formulas, so it is taken as level with them, which narrows the chemical potentials' range or fixes them.", "At a charge of 0 the defect can capture a hole from the valence-band top, which frees 5.14 eV. The atoms then move, by 2.1 amu^½ Å in mass-weighted distance, and give 1.12 eV to phonons, so the emission peaks at 4.02 eV. Of that relaxation, 0.41 eV is the correction for the cell's size, mostly for the ions' polarisation beyond it. The motion and its forces are only those within the cell. By the forces that set off that motion, the phonons' mean energy is 59 meV, and so the Huang–Rhys factor is 19. That makes the band 0.61 eV wide at half its height in the cold, and 0.67 eV at 300 K. The two states' parabolas cross 3.6 eV up, which is the classical barrier to capture without light. Any error in HSE06's gap passes into these energies. Stiff modes rule the phonons' mean energy, so the Huang–Rhys factor is a lower bound. The hole is taken from its band's edge, though by this method it first traps itself in this crystal, by 0.79 eV, which would lower the zero-phonon line by as much. In our tests in GaN, this method's emission peaks were 0.15 to 0.9 eV too low.", "At a charge of −1 the extra electrons spread widely from each of the search's usual starting structures that settled in PBEsol, whose conduction band lies too low. So four distorted starting structures were relaxed again at a k-point where that band lies 0.18 eV higher. The lowest structure that kept those electrons localised was relaxed in r²SCAN at the usual k-point, and kept them there too.", "By this method an electron also traps itself in the perfect crystal, by 0.34 eV, so no more than the rest of its depth binds it to the defect.", "Cl₂ and O₂ are taken as no richer than at 1000 K and 1 bar, and all else is at 0 K. With the Fermi level less than 3.38 eV above the valence-band top its energy is below zero, so it would form until it had pushed the Fermi level back. No growth is in equilibrium with so unstable a crystal. Its own atoms' chemical potentials are on average 0.07 eV higher than those that are used, and one element's may be many times that, which would shift the formation energies, but not the levels. The supercell's shape and volume were held, and the strain around this Cl reaches its images, so the formation energies may be too high or too low.", "Only the nearest neighbours are listed, so longer bonds may be left out. HSE06 often makes so wide a gap too narrow, by a few tenths of an eV or, in the widest, by over 2 eV, so levels may lie further from one edge or both than is given, and one just inside the true gap may be missed. The edges' error also passes into the formation energies of charged states, and of those with a shallow or localised carrier."], "on_the_method": {"known_error": "Twenty donors' levels were 0.15 eV from measured ones on average, but the seven deeper than 0.1 eV were 0.4 off and the worst 1.4; formation energies were 0.5 eV off for Schottky and Frenkel pairs, nearly all in halides, and a like calculation of neutral oxygen vacancies was 0.8 eV off."}}, "run_times": {"this_property": ["Our DFT code, r²SCAN single point (13 atoms, 48 k-points): 8 s on 4 vCPUs (Intel Xeon 6975P-C).", "Our DFT code, HSE06 single point with band energies (13 atoms, 30 k-points, bands at 5 k-points): 40 s on 16 vCPUs (AMD EPYC).", "Our DFT code, r²SCAN single point with band energies (13 atoms, 135 k-points, bands at 4 k-points): 20 s on 4 vCPUs (Intel Xeon 6975P-C).", "Our DFT code, r²SCAN DFPT Γ-point phonons, permittivity and Born charges with their ground state (13 atoms, 48 k-points, further k-points of its own for the field's response): 5 s on one H100 GPU.", "pydefect, finite-size charge corrections, 16 runs: 2 to 3 s each on 4 vCPUs (AMD EPYC), summing to 38 s.", "Its runs, timed or not, include those on the perfect crystal, and any on an element, but not those behind its hull of competing phases."]}}